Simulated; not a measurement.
{"formula": "Co3Ni", "space_group": "Pm-3m", "property": "surface energy and work function", "of": {"face": "(1 0 0)", "terminations": ["CoNi, with 2 Co at 1.75 Å beneath it as cut", "2 Co, with CoNi at 1.75 Å beneath it as cut"]}, "method": {"name": "r²SCAN on a slab", "program": "dft", "known_error": "In our r²SCAN tests on four faces of Fe and Ni, work functions were 0.25 to 1.0 eV too low, and Fe's mean surface energy matched measurement; other magnets' are untested."}, "notes": ["The slab was started in the crystal's magnetic order, and no other was tried at the face.", "The surface stress is rough: in our test on one face of a metal, it went from 0.8 to 1.9 N/m with the mesh and the thickness.", "The moments are sizes, for each element's outermost atoms, however deep those lie. Each is within a sphere whose radius is about 0.4 of its atom's shortest bond, so a change in that bond at the face changes the value by that alone.", "The cut breaks 32.7 Co–Co (2.47 Å) and 32.7 Co–Ni (2.47 Å) bonds per nm², for the two new faces together.", "The slab's two sides differ, so its energy and stress are their means, and any pair of numbers is in the order of the terminations.", "The slab is bare and stoichiometric. A learned potential (PET-OMat) chose its cut and starting positions, from which r²SCAN relaxed it, with its middle held. A reconstruction may have been missed, and no other thickness was tried.", "The remaining notes are on the crystal's structure and ground state.", "r²SCAN puts the magnetic metals Cr, Fe and Co too low in energy beside many of their compounds, so one that has been made can seem unstable, most of all where that element is among its competing phases.", "r²SCAN can give a metal moments that are too large, or that the real one lacks, and can choose the wrong order."], "caution": "The crystal's structure or ground state is in some doubt; see the notes after the results.", "values": {"mean_surface_energy_J_per_m2": 2.51, "work_function_eV": [4.56, 4.39], "mean_tensile_surface_stress_averaged_over_directions_N_per_m": 1.8, "outer_atoms_move_out_from_slab_middle_A": [{"Co": -0.04, "Ni": -0.06}, {"Co": -0.03}], "moment_within_spheres_of_topmost_atoms_μB": [{"Co": 2.08, "Ni": 0.81}, {"Co": 2.09, "Ni": 0.74}], "their_moment_within_spheres_in_the_crystal_μB": [{"Co": 1.99, "Ni": 0.7}, {"Co": 1.99, "Ni": 0.7}]}, "structure": {"cell": {"a": 3.498}, "sites": [["Co", "3c", 0, 0.5, 0.5], ["Ni", "1a", 0, 0, 0]], "relaxed_in": "r²SCAN", "starting_structure": "a calculated one from the Materials Project", "slab": {"atoms": 12, "thickness_A": 10.5, "surface_cell": {"a": 3.5, "b": 3.5, "gamma": 90.0}}}, "ground_state": {"method": "r²SCAN", "program": "dft", "energy_above_hull_meV_per_atom": 14, "magnetic_order": "ferromagnetic"}, "notes_on_the_results": {"notes": ["The remaining notes are on the crystal's structure and ground state.", "The crystal lies 14 meV per atom above another structure of this formula, one from the Materials Project in space group P6_3/mmc."]}, "run_times": {"this_property": ["The learned potential PET-OMat, first guess at the structure, which DFT may not use (4 atoms): 13 s on 4 vCPUs (AMD EPYC).", "The learned potential PET-OMat, screening and relaxations of candidate slabs, 3 runs (at most 96 atoms): from 22 s (1 face) to 72 s (8 faces) on 16 vCPUs, summing to 2.0 min.", "r²SCAN relaxation in a fixed cell, 4 runs (spin-polarised, cell with vacuum, 4 steps): from 21 s (12 atoms, 121 k-points) to 86 s (40 atoms, 48 k-points) on 16 vCPUs (AMD EPYC), summing to 3.1 min.", "r²SCAN single point, 5 runs (spin-polarised): from 32 s (12 atoms, 256 k-points, cell with vacuum) to 1.9 min (40 atoms, 88 k-points, cell with vacuum) on 16 vCPUs (AMD EPYC), summing to 4.4 min.", "r²SCAN single point, 3 runs (4 atoms, spin-polarised): from 24 s (3,993 k-points) to 69 s (4,752 k-points) on 4 vCPUs (AMD EPYC), summing to 2.0 min.", "Together these used 2.7 vCPU-hours.", "These runs were for 4 cuts of its faces together."]}}